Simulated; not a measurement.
{"formula": "SrCa5Cd4", "space_group": "P4/mmm", "property": "orbital make-up of the electronic states", "method": {"name": "r²SCAN, with Löwdin's projections of the states", "program": "our DFT code", "known_error": "In our tests on 61 crystals, our DFT code and VASP agreed within 0.05 eV on a centre and 1 point on a share nine times in ten, but another choice of orbitals often changes a share by 10 to 60% of itself, and typically moves a centre by 0.1 eV, or by 0.3 for an early metal's d and 0.7 for a metal's p."}, "notes": ["Our DFT code projects the states on free atoms' orbitals, made orthogonal by Löwdin's method, and our own script averages over energy, so counts and shares are approximate.", "A shell's centre is the mean energy of the middle 80% of its filled states, over all its element's atoms, and its marks are the means around their 10% and 90% points. Its count includes its share of the bonds, so a formally empty shell has one too.", "In our tests against measurement (in arXiv:1505.05245 and arXiv:2007.11150), r²SCAN put the d states of Zn and Cd 1.6 to 3.2 eV too high.", "Energies are from the Fermi level, and states are counted down to −17 eV. A shell may have gaps between its marks, so its centre is a mean and needn't be a level. Weight in a distant band can pull a mark far out, and the centre too.", "Densities of states are of both spins, and are converged to about 5%, except beside narrow peaks and in dips. Those at the Fermi level are averaged over about 0.1 eV, so beside a steep edge they take in its tail.", "The empty d shells of Sr and Ca are projected on for the shares, and not for the counts.", "The d shells of Sr and Ca are wide enough to take in part of the neighbours' states, so their weight at the Fermi level can be too high."], "caution": "Some of these results are doubtful; see the notes after them.", "structure": {"cell": {"a": 3.862, "c": 21.396}, "sites": [["Sr", "1a", 0, 0, 0], ["Ca", "1d", 0.5, 0.5, 0.5], ["Ca", "2h", 0.5, 0.5, 0.1489], ["Ca", "2h", 0.5, 0.5, 0.3239], ["Cd", "2g", 0, 0, 0.2345], ["Cd", "2g", 0, 0, 0.4123]], "relaxed_in": "r²SCAN", "starting_structure": "a calculated one from the Alexandria database"}, "values": {"filled_shells": {"Cd 4d": {"electrons_per_atom": 10.0, "centre_eV": -8.9, "lower_mark_eV": -9.0, "upper_mark_eV": -8.8}}, "states_at_the_fermi_level_per_eV_per_atom": 0.74, "mean_states_per_eV_per_atom_in_ranges_from_the_fermi_level": {"−1.5 to 0 eV": 0.62, "−0.3 to 0 eV": 0.81, "0 to 0.3 eV": 0.65, "0 to 1.5 eV": 0.7}, "shares_at_the_fermi_level_percent": {"Ca 3d": 43, "Sr 4d": 15, "the rest": 42}, "states_at_the_fermi_level_per_eV_per_atom_of_its_element": {"Sr 4d": 1.1, "Ca 3d": 0.63, "Cd 4d": 0.006}}, "ground_state": {"method": "r²SCAN", "program": "our DFT code", "energy_above_hull_meV_per_atom": 14, "magnetic_order": "none"}, "notes_on_the_results": {"notes": ["Within 1.5 eV of the Fermi level the density of states, per eV and atom and averaged over about 0.1 eV, is highest (0.87) at +1.40 eV. Within 1.5 eV of the Fermi level it is lowest (0.36) at the lower end of that range.", "The rest of the states lies in shells that aren't named, such as most elements' outer s, or in no orbital, as between the atoms. At the Fermi level it is so large that the named shells are a poor description. Most metals' empty p shells aren't projected on, so their neighbours' counts and shares take in part of that weight."]}, "run_times": {"this_property": ["Our DFT code, r²SCAN single point with density of states, 2 runs (10 atoms, 243 k-points, 867-point k-mesh for the density of states): 22 to 35 s each on 16 vCPUs (Intel Xeon).", "Of these, the runs added for the analysis of the shells (methods run: r²SCAN) used 5.9 vCPU-minutes.", "Of these, the runs added for the analysis of the Fermi level (methods run: r²SCAN) used 9.3 vCPU-minutes.", "A calculation may also rest on runs that weren't added for it."]}}